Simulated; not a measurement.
{"formula": "Ag2Bi2O2SeS", "space_group": "P4mm", "property": "phonon spectrum", "method": {"name": "harmonic phonons by finite displacements in r²SCAN", "program": "Our DFT code for the forces and phonopy 4.13 for the interpolation, with our own scripts for the force constants and sums", "known_error": "In our tests of r²SCAN, 11 of 136 crystals with a measured structure had an imaginary mode, and in 7 crystals whose lowest mode was at 20i to 73i cm⁻¹, VASP's lay within 9 cm⁻¹ of it."}, "notes": ["The force constants are from frozen waves at 6 distinct wavevectors, on a superlattice that is at least 7 Å across.", "The LO–TO splitting is from Born charges and ε∞ found by perturbation theory in our DFT code with r²SCAN.", "The optical frequencies at Γ are without the shift of the longitudinal modes.", "The zone's boundary is listed only where a wave doubles the cell.", "The dispersion's lines are in the reciprocal axes of the conventional cell, and run from Γ up to the wave that doubles the primitive cell. A point with * is interpolated, which is least sure for the lowest branches, and can make a real mode imaginary. At ζ = 0 the longitudinal modes have their shift for that direction. On a superlattice under 10 Å across, a low mode with * can be off by half or more, as one was in our test of HfVGe. A mode with * that lies below the lowest calculated one may be the interpolation's own error.", "A negative frequency is an imaginary one.", "The vibrations are calculated without spin–orbit coupling, which can shift them with such heavy atoms.", "The remaining notes are on the crystal's structure and ground state.", "The ground state's two gaps alone don't show whether spin–orbit coupling has inverted the bands.", "r²SCAN puts Cu's and Ag's filled d levels too high, so such a compound's gap is typically 0.6 to 1.1 eV too narrow, and can close.", "With spin–orbit coupling a gap in r²SCAN is usually too narrow, unless the bands are inverted, so it needn't be nearer the real one than the gap without."], "caution": "Some of these results are doubtful; see the notes after them.", "values": {"has_imaginary_modes": true, "most_imaginary_frequency_cm-1": -22, "most_imaginary_at": "M", "highest_frequency_cm-1": 494, "optical_frequencies_at_gamma_cm-1": [9, 9, 32, 32, 54, 54, 58, 79, 113, 113, 138, 150, 151, 151, 222, 249, 249, 361, 406, 406, 428], "highest_longitudinal_frequency_at_gamma_cm-1": 494, "frequencies_at_zone_boundary_cm-1": {"M": [-22, -16, 52, 52, 59, 59, 83, 89, 112, 134, 135, 135, 150, 150, 167, 203, 203, 217, 232, 240, 293, 293, 448, 459], "A": [-22, -16, 52, 52, 62, 62, 85, 91, 110, 132, 136, 136, 149, 149, 167, 202, 202, 214, 232, 240, 292, 292, 445, 456], "Z": [12, 12, 26, 26, 36, 36, 53, 59, 63, 77, 77, 108, 108, 146, 146, 150, 173, 249, 249, 253, 361, 406, 406, 494], "R": [48, 49, 52, 52, 66, 72, 84, 96, 97, 101, 105, 125, 130, 137, 143, 148, 198, 212, 339, 349, 350, 351, 382, 395], "X": [48, 52, 53, 55, 60, 65, 84, 96, 97, 101, 105, 129, 132, 137, 138, 146, 196, 211, 338, 349, 350, 351, 381, 394]}, "dispersion_cm-1": {"(ζ, 0, 0)": {"ζ = 0": [0, 0, 0, 9, 31, 32, 54, 54, 58, 79, 103, 113, 138, 139, 150, 151, 167, 222, 249, 361, 364, 406, 406, 428], "ζ = 1/12*": [-5, 14, 24, 30, 37, 38, 54, 57, 58, 82, 106, 114, 136, 142, 147, 150, 169, 220, 253, 360, 368, 404, 404, 422], "ζ = 1/8*": [2, 19, 33, 41, 45, 45, 54, 57, 61, 86, 108, 114, 134, 143, 145, 149, 171, 218, 258, 359, 372, 402, 403, 415], "ζ = 1/4*": [22, 34, 54, 54, 56, 61, 63, 70, 77, 107, 114, 114, 131, 135, 144, 146, 180, 215, 284, 352, 378, 390, 393, 395], "ζ = 3/8*": [41, 44, 53, 54, 59, 75, 75, 87, 87, 110, 111, 124, 132, 135, 139, 146, 191, 213, 317, 343, 358, 375, 384, 393], "ζ = 1/2": [48, 52, 53, 55, 60, 65, 84, 96, 97, 101, 105, 129, 132, 137, 138, 146, 196, 211, 338, 349, 350, 351, 381, 394]}, "(ζ, ζ, 0)": {"ζ = 0": [0, 0, 0, 9, 31, 32, 54, 54, 58, 79, 103, 113, 138, 139, 150, 151, 167, 222, 249, 361, 364, 406, 406, 428], "ζ = 1/8*": [-22, -15, 27, 39, 55, 59, 63, 73, 83, 88, 109, 117, 135, 140, 147, 149, 173, 216, 244, 355, 387, 389, 403, 412], "ζ = 1/6*": [-22, -17, 26, 46, 56, 74, 77, 85, 92, 94, 113, 115, 134, 136, 149, 152, 178, 214, 241, 350, 373, 384, 405, 415], "ζ = 1/4*": [-18, 11, 31, 53, 56, 92, 94, 95, 100, 110, 114, 122, 132, 135, 153, 168, 190, 212, 237, 334, 337, 350, 424, 430], "ζ = 3/8*": [-19, 44, 47, 50, 56, 58, 89, 92, 112, 129, 130, 135, 139, 145, 161, 191, 201, 215, 235, 272, 307, 307, 441, 452], "ζ = 1/2": [-22, -16, 52, 52, 59, 59, 83, 89, 112, 134, 135, 135, 150, 150, 167, 203, 203, 217, 232, 240, 293, 293, 448, 459]}, "(0, 0, ζ)": {"ζ = 0": [0, 0, 0, 9, 9, 32, 32, 54, 54, 58, 87, 113, 113, 148, 151, 151, 173, 249, 249, 253, 361, 406, 406, 494], "ζ = 1/12*": [-4, -4, 10, 15, 15, 32, 32, 55, 55, 58, 86, 113, 113, 148, 151, 151, 173, 249, 249, 253, 361, 406, 406, 494], "ζ = 1/8*": [-4, -4, 15, 19, 19, 32, 32, 56, 56, 58, 85, 113, 113, 148, 150, 150, 173, 249, 249, 253, 361, 406, 406, 494], "ζ = 1/4*": [6, 6, 26, 26, 30, 33, 33, 59, 64, 64, 79, 111, 111, 149, 149, 149, 173, 249, 249, 253, 361, 406, 406, 494], "ζ = 3/8*": [10, 10, 27, 27, 35, 35, 44, 59, 71, 73, 73, 109, 109, 147, 147, 150, 173, 249, 249, 253, 361, 406, 406, 494], "ζ = 1/2": [12, 12, 26, 26, 36, 36, 53, 59, 63, 77, 77, 108, 108, 146, 146, 150, 173, 249, 249, 253, 361, 406, 406, 494]}}, "density_of_states": {"bin_width_cm-1": 25, "percent_of_modes": [3, 10, 12, 11, 10, 16, 4, 4, 5, 2, 2, 2, 3, 4, 3, 3, 4, 3, 1, 0], "percent_imaginary": 1.2}, "mean_frequency_cm-1": null, "zero_point_energy_meV_per_atom": null, "vibrational_entropy_J_per_K_mol_atoms": null, "isochoric_heat_capacity_J_per_K_mol_atoms": null}, "structure": {"cell": {"a": 3.967, "c": 9.389}, "sites": [["Ag", "2c", 0.5, 0, 0], ["Bi", "1a", 0, 0, 0.356], ["Bi", "1b", 0.5, 0.5, 0.6194], ["O", "2c", 0.5, 0, 0.4865], ["Se", "1a", 0, 0, 0.7914], ["S", "1b", 0.5, 0.5, 0.1914]], "relaxed_in": "r²SCAN", "starting_structure": "a calculated one from the Open Quantum Materials Database"}, "ground_state": {"method": "r²SCAN", "program": "our DFT code", "energy_above_hull_meV_per_atom": 6, "magnetic_order": "none"}, "notes_on_the_results": {"notes": ["There are imaginary modes at 2 of the 6 wavevectors that were calculated. The lowest calculated mode is 22i cm⁻¹ at M. It has 100% of its kinetic energy on Ag, and moves the atoms mostly perpendicular to c. Ag moves furthest. So the crystal would probably distort at 0 K, unless zero-point motion prevents it. Heat can make such a structure stable, which harmonic phonons can't show.", "The sums over the modes don't count as values, since they need every mode to be real. With every imaginary mode, which is 1.2% of all, taken as a real one of the same size, the sums over the zone give a mean frequency of 167 cm⁻¹, a zero-point energy of 31.0 meV per atom, and at 298 K an entropy of 38.9 and a heat capacity of 23.1 J/(K·mol of atoms). The lowest gap in the spectrum runs from 203 to 211 cm⁻¹."]}, "run_times": {"this_property": ["Our DFT code, r²SCAN single point (8 atoms, 512 k-points): 29 s on 4 vCPUs (AMD EPYC).", "Our DFT code, r²SCAN single point, 42 runs: from 19 s (8 atoms, 512 k-points) to 52 s (16 atoms, 256 k-points) on 16 vCPUs (AMD EPYC), summing to 25 min.", "Our DFT code, r²SCAN DFPT permittivity and Born charges with their ground state (8 atoms, 144 k-points, further k-points of its own for the field's response): 22 s on 16 vCPUs (AMD EPYC).", "phonopy, phonon spectrum and thermal properties from given force constants (8 atoms): 2 s on 4 vCPUs (AMD EPYC).", "phonopy, phonon density of states from given force constants (8 atoms): 1 s on 4 vCPUs (AMD EPYC).", "phonopy, phonon dispersion from given force constants (8 atoms): 1 s on 4 vCPUs (AMD EPYC).", "Together these used 6.7 vCPU-hours."]}}